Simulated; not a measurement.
{"formula": "TaNi2B2", "space_group": "Cmc2_1", "property": "relaxed structure and formation energy", "method": {"name": "r²SCAN", "program": "dft", "known_error": "On alloys and other crystals with few anions or none in our tests, it missed measured formation enthalpies by 0.05 eV per atom and volumes by 1.5% on average. Its competing phases and elements may have used any of our builds. Put on one zero, their energies agreed within 0.13 meV per atom in nine of ten, but about one magnetic run in fifty ended in another state."}, "notes": ["A learned potential took the relaxation's first steps, and DFT finished it. No distortion of lower symmetry was looked for, except any that an order of spins or orbitals brings, so the crystal may be unstable against one.", "The values with spin–orbit coupling rest on a further run, with no atom moved. All the others leave it out.", "The hull is built from a list of measured and predicted phases of these elements, in the same method. Most of those were relaxed by a learned potential and then loosely by DFT, which in a few left the potential's cell as it was.", "In our tests the cohesive energies of 22 transition metals missed by 0.4 eV per atom on average, and a compound carries its elements' errors in proportion.", "The states at the Fermi level are averaged over about 0.1 eV.", "A label such as Ni1 counts that element's sites, in the structure's order.", "The formation energy is relative to bcc Ta, ferromagnetic fcc Ni and α-rhombohedral B."], "structure": {"cell": {"a": 3.228, "b": 9.584, "c": 6.242}, "sites": [["Ta", "4a", 0, 0.0851, 0], ["Ni", "4a", 0, 0.189, 0.3928], ["Ni", "4a", 0, 0.382, 0.1518], ["B", "4a", 0, 0.2614, 0.6988], ["B", "4a", 0, 0.4341, 0.8095]], "relaxed_in": "r²SCAN", "before_relaxation": {"source": "a calculated one from the Alexandria database", "space_group": "Cmc2_1", "cell": {"a": 3.25, "b": 9.658, "c": 6.292}, "sites": [["Ta", "4a", 0, 0.0852, 0], ["Ni", "4a", 0, 0.1889, 0.3928], ["Ni", "4a", 0, 0.3821, 0.1527], ["B", "4a", 0, 0.2624, 0.6987], ["B", "4a", 0, 0.4339, 0.8091]]}}, "values": {"formation_energy_eV_per_atom": -0.538, "energy_above_hull_meV_per_atom": 35, "cohesive_energy_eV_per_atom": 6.47, "band_gap_eV": 0.0, "states_at_fermi_level_per_eV_per_atom": 0.48, "unenhanced_sommerfeld_coefficient_mJ_per_K2_per_mol_of_atoms": 1.13, "density_g_per_cm3": 11.01, "volume_Å3_per_atom": 9.65, "magnetic_order": "none", "formation_energy_with_spin_orbit_eV_per_atom": -0.536, "band_gap_with_spin_orbit_eV": 0.0, "states_at_fermi_level_with_spin_orbit_per_eV_per_atom": 0.48, "dimensions_of_bonding": 3, "is_polar": true, "nearest_neighbours_Å": {"B–B": 1.79, "Ni–B": 2.02, "Ta–B": 2.47}, "neighbours": {"Ta": "7 B at 2.47 to 2.53 Å, 9 Ni at 2.65 to 3.00 Å and 2 Ta at 3.23 Å", "Ni1": "5 B (1 at 2.03 and 4 at 2.07 Å), 3 Ni at 2.38 Å and 4 Ta (1 at 2.65, 1 at 2.71 and 2 at 2.78 Å)", "Ni2": "4 B (1 at 2.02, 2 at 2.14 and 1 at 2.19 Å), 3 Ni at 2.38 Å and 5 Ta (2 at 2.70, 2 at 2.73 and 1 at 3.00 Å) [NiB₄ tetrahedron, angles 98 to 120°]", "B1": "1 B at 1.79 Å, 5 Ni (1 at 2.03, 2 at 2.07 and 2 at 2.14 Å) and 3 Ta (2 at 2.51 and 1 at 2.53 Å)", "B2": "1 B at 1.79 Å, 4 Ni (1 at 2.02, 2 at 2.07 and 1 at 2.19 Å) and 4 Ta (2 at 2.47 and 2 at 2.52 Å)"}, "lowest_mixture_of_other_formulas": [{"formula": "TaNiB2", "space_group": "Pnma", "share_of_atoms": 0.659, "formation_energy_eV_per_atom": -0.674, "structure_is_from": "the Materials Project"}, {"formula": "Ta3Ni20B6", "space_group": "Fm-3m", "share_of_atoms": 0.341, "formation_energy_eV_per_atom": -0.379, "structure_is_from": "the Materials Project"}], "energy_above_that_mixture_meV_per_atom": 35}, "notes_on_the_results": {"notes": ["Another structure of this formula, one from Alexandria in space group I4/mmm, lies 15 meV per atom below the crystal. That structure has a formation energy of −0.553 eV per atom and 9.6 Å³ per atom, and is listed with 5 atoms in its primitive cell. On its own mesh of k-points, that structure's gap is zero in r²SCAN.", "No lower state came from starting with parallel or opposed spins."]}, "run_times": {"relaxation_and_ground_state": ["The learned potential PET-OMat, first guess at the structure, which DFT may not use (10 atoms): 6 s on 4 vCPUs (AMD EPYC).", "r²SCAN single point, 7 runs (10 atoms): from 11 s (400 k-points, light settings) to 38 s (960 k-points) on 4 vCPUs, summing to 2.4 min.", "r²SCAN single point, 5 runs (spin-polarised, light settings): from 8 s (10 atoms, 324 k-points) to 52 s (20 atoms, 200 k-points) on 16 vCPUs, summing to 2.2 min.", "r²SCAN relaxation, 2 runs (10 atoms): 18 s (400 k-points, 5 steps) and 26 s (960 k-points, 4 steps) on 16 vCPUs (Intel Xeon).", "r²SCAN single point with band energies (10 atoms, 432 k-points, bands at 360 k-points): 39 s on 16 vCPUs (Intel Xeon).", "r²SCAN single point with density of states (10 atoms, 225 k-points, 1,800-point k-mesh for the density of states): 9 s on 16 vCPUs (AMD EPYC).", "r²SCAN+SOC single point with density of states (10 atoms, 225 k-points, 1,800-point k-mesh for the density of states): 71 s on 16 vCPUs (Intel Xeon).", "Together these used 90 vCPU-minutes."]}}